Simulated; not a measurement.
{"formula": "Mg30ZnMnO32", "space_group": "P4/mmm", "property": "relaxed structure and formation energy", "method": {"name": "r²SCAN+U (U = 1.7 eV on Mn)", "program": "dft", "known_error": "On oxides and halides with a U in our tests, it missed measured formation enthalpies by 0.03 eV per atom and volumes by 1% on average. Its competing phases and elements may have used any of our builds. Put on one zero, their energies agreed within 0.13 meV per atom in nine of ten, but about one magnetic run in fifty ended in another state."}, "notes": ["A learned potential took the relaxation's first steps, and DFT finished it. No distortion of lower symmetry was looked for, except any that an order of spins or orbitals brings, so the crystal may be unstable against one.", "The hull is built from a list of measured and predicted phases of these elements, in the same method. Most of those were relaxed by a learned potential and then loosely by DFT, which in a few left the potential's cell as it was.", "The energies of the metals with a U, and of O₂, F₂ and Cl₂, each have a shift that is fitted to measured formation enthalpies.", "A label such as Mg1 counts that element's sites, in the structure's order.", "The formation energy is relative to hcp Mg, hcp Zn, Mn's fitted energy and O₂'s fitted energy.", "Our list of phases has no other structure of this formula, so none was compared.", "The relaxed crystal is itself among the listed phases, one from the Materials Project.", "In our tests on oxides of divalent Mn or Ni, the gap in r²SCAN with a U was mostly too narrow, by up to 1.8 eV.", "r²SCAN+U can choose the wrong magnetic order, or give one to a crystal that really has none."], "caution": "Some of these results are doubtful; see the notes after them.", "values": {"formation_energy_eV_per_atom": -2.965, "energy_above_hull_meV_per_atom": 7, "band_gap_eV": 3.51, "density_g_per_cm3": 3.77, "volume_Å3_per_atom": 9.37, "magnetic_order": "ferromagnetic", "kind_of_order_is_decided_in_this_method": false, "net_moment_μB_per_formula_unit": 5.0, "dimensions_of_bonding": 3, "is_polar": false, "nearest_neighbours_Å": {"Mg–O": 2.05, "Zn–O": 2.12, "Mn–O": 2.16}, "neighbours": {"Mg1, Mg2, Mg3, Mg4, Mg5, Mg6, Mg7 and Mg8": "6 O at 2.05 to 2.12 Å [MgO₆ octahedron]", "Zn": "6 O (4 at 2.12 and 2 at 2.14 Å) [ZnO₆ octahedron]", "Mn": "6 O at 2.16 Å [MnO₆ octahedron]", "O1 and O5": "5 Mg at 2.08 to 2.11 Å and 1 Zn at 2.12 to 2.14 Å", "O2 and O7": "5 Mg at 2.05 to 2.12 Å and 1 Mn at 2.16 Å", "O3, O4, O6 and O8": "6 Mg at 2.10 to 2.12 Å"}, "shortest_distances_of_other_pairs_Å": {"Mg–Zn": 2.97, "Mg–Mg": 2.97, "Mg–Mn": 2.99}, "lowest_mixture_of_other_formulas": [{"formula": "MgO", "space_group": "Fm-3m", "share_of_atoms": 0.938, "formation_energy_eV_per_atom": -3.047, "structure_is_from": "the Materials Project"}, {"formula": "MnO", "space_group": "Fm-3m", "share_of_atoms": 0.031, "formation_energy_eV_per_atom": -1.97, "structure_is_from": "the Materials Project"}, {"formula": "ZnO", "space_group": "P6_3mc", "share_of_atoms": 0.031, "formation_energy_eV_per_atom": -1.71, "structure_is_from": "the Materials Project"}], "energy_above_that_mixture_meV_per_atom": 7}, "structure": {"cell": {"a": 8.431, "c": 8.433}, "sites": [["Mg", "1a", 0, 0, 0], ["Mg", "1c", 0.5, 0.5, 0], ["Mg", "2e", 0, 0.5, 0.5], ["Mg", "2f", 0, 0.5, 0], ["Mg", "4j", 0.2499, 0.2499, 0], ["Mg", "4k", 0.2489, 0.2489, 0.5], ["Mg", "8s", 0.2498, 0, 0.25], ["Mg", "8t", 0.2489, 0.5, 0.2491], ["Zn", "1b", 0, 0, 0.5], ["Mn", "1d", 0.5, 0.5, 0.5], ["O", "2g", 0, 0, 0.2468], ["O", "2h", 0.5, 0.5, 0.2434], ["O", "4i", 0, 0.5, 0.249], ["O", "4l", 0.2499, 0, 0], ["O", "4m", 0.2519, 0, 0.5], ["O", "4n", 0.2492, 0.5, 0], ["O", "4o", 0.2436, 0.5, 0.5], ["O", "8r", 0.25, 0.25, 0.2504]], "relaxed_in": "r²SCAN+U (U = 1.7 eV on Mn)", "before_relaxation": {"source": "a calculated one from the Materials Project", "space_group": "P4/mmm", "cell": {"a": 8.541, "c": 8.551}, "sites": [["Mg", "1a", 0, 0, 0], ["Mg", "1c", 0.5, 0.5, 0], ["Mg", "2e", 0, 0.5, 0.5], ["Mg", "2f", 0, 0.5, 0], ["Mg", "4j", 0.25, 0.25, 0], ["Mg", "4k", 0.2497, 0.2497, 0.5], ["Mg", "8s", 0.2501, 0, 0.25], ["Mg", "8t", 0.2504, 0.5, 0.25], ["Zn", "1b", 0, 0, 0.5], ["Mn", "1d", 0.5, 0.5, 0.5], ["O", "2g", 0, 0, 0.2468], ["O", "2h", 0.5, 0.5, 0.2436], ["O", "4i", 0, 0.5, 0.25], ["O", "4l", 0.25, 0, 0], ["O", "4m", 0.2533, 0, 0.5], ["O", "4n", 0.2496, 0.5, 0], ["O", "4o", 0.2468, 0.5, 0.5], ["O", "8r", 0.2499, 0.2499, 0.2505]]}}, "notes_on_the_results": {"notes": ["Through its 6 O, each Mg shares edges with 10 to 12 Mg, 0 to 1 Zn and 0 to 1 Mn, and corners with 2 to 6 Mg (Mg–O–Mg 177 to 180°), 0 to 2 Zn and 0 to 2 Mn. Through its 6 O, Zn shares edges with 12 Mg, and corners with 6 Mg. Through its 6 O, Mn shares edges with 12 Mg, and corners with 6 Mg.", "The magnetic order is undecided, since the lowest states are too close to rank with confidence. The spins lie 8.4 Å or more apart and hardly couple, so they would be paramagnetic at all but the lowest temperatures.", "Occupations of the d shells' natural orbitals, out of 1 for each spin, with U = 1.7 eV on Mn: Mn, majority 1.00 × 5 and minority 0.11 × 2, 0.04 × 3.", "Whether the band gap is direct is left open, since the calculated cell is nearly 32 copies of a smaller one, whose bands it folds together."]}, "run_times": {"relaxation_and_ground_state": ["The learned potential PET-OMat, first guess at the structure, which DFT may not use (64 atoms): 11 s on 4 vCPUs (Intel Xeon).", "r²SCAN+U single point, 10 runs (spin-polarised): from 27 s (64 atoms, 3×3×3 k-mesh) to 4.3 min (64 atoms, 150 k-points) on 4 vCPUs, summing to 15 min.", "r²SCAN+U single point (128 atoms, 75 k-points, spin-polarised): 48 s on 16 vCPUs (AMD EPYC 9R45).", "r²SCAN+U relaxation (64 atoms, 3×3×3 k-mesh, spin-polarised, 5 steps): 2.3 min on 4 vCPUs (Intel Xeon Platinum 8375C).", "r²SCAN+U single point with band energies (64 atoms, 150 k-points, bands at 52 k-points, spin-polarised): 89 s on 16 vCPUs (Intel Xeon).", "r²SCAN+U single point with band energies, 2 runs (64 atoms, 150 k-points, spin-polarised): 5 s (bands at 12 k-points) and 5 s (bands at 22 k-points) on one H100 GPU.", "Together these used 1.8 vCPU-hours and 10 s of an H100."]}}